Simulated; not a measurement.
{"material": "amorphous Sb₅₁Ge₁₁Te₃₈", "family": "selector and phase-change alloys", "design": {"base": "Sb", "second": "Ge", "second_percent": 11, "third": "Te", "third_percent": 38, "fourth": null, "fourth_percent": 0}, "nominal_atomic_percent": {"Ge": 11.0, "Sb": 51.0, "Te": 38.0}, "method": "One cell of this glass, which learned potentials quenched from the melt and DFT then relaxed. One cell's values scatter about the glass's. The melts were cooled under a load, which was chosen to bring six trial glasses near their measured densities. So fast a quench leaves more disorder than a real glass has, and the composition may really crystallise or unmix. The cells were relaxed in r²SCAN+rVV10 at one k-point, without spin, first by VASP and then more tightly by our DFT code, which moved this cell's atoms by up to 0.18 Å. The density, the neighbours, the spectrum and HSE06's levels are our DFT code's, of the cells as it left them. The moduli, the formation energy and any dielectric constant are VASP's, of the cells as VASP had left them. A cell counts as relaxed if no force is over 0.15 eV/Å. A learned potential proposes how the ions follow a strain or a field, and directions in which it slides are pinned. That can leave one cell's modulus a fifth too high. The moduli are Voigt's averages, an upper bound. Neighbours are counted within 0.4 Å of the sum of their covalent radii but not across four-membered rings, and their means are over the atoms. The mean bond length averages each kind of bond's median. The formation energy is from the elements' crystals and molecules, whose runs had their own cutoff and k-meshes, with no correction. The electrons' responses are plain r²SCAN's. The spectrum is our DFT code's, of independent electrons on a 2×2×2 mesh, with the empty bands raised by HSE06's shift. Tauc's line is fitted where α is 100,000 to 400,000 per cm. The index is at 1550 nm, from that spectrum alone. The index leaves out the defects' absorption, below the Tauc gap or under 0.25 eV in r²SCAN. A nearly gapless cell's index can be a fifth from the others'. In plain r²SCAN this cell's gap is 0.35 eV at Γ, but it has none on the spectrum's mesh, so a gap at Γ overstates its band gap.", "check_against_measurements": {"summary": "Against measurements on chalcogenide films and glasses, this method's mean error, and its root-mean-square error in a change, were: density 3% low and 4% (32 cases, and 1 with no value); Young's modulus 14% low and 20% (32 cases); index 7% high and 11% (18 cases); dielectric constant κ 4% high and 24% (8 cases, and 2 with no value); Tauc gap 22% low and 29% (27 cases). Over amorphous materials of all sorts, they were 1% high and 2% for 50 bond lengths, and 1% high and 13% for 53 coordination numbers. Between like materials the Tauc gap did no better than predicting no change. There were too few cases to judge dielectric constant κ. No formation energy or thermal conductivity was compared. The check didn't have our DFT code's relaxation, spectra and levels, so the errors with those are untested.", "properties": {"density": {"bar": "met", "least_change_taken_as_resolved": "10%"}, "Young's modulus": {"bar": "missed, with an error in a change of 20%, against a bar of 13% and 44% for predicting no change", "least_change_taken_as_resolved": "22%"}, "refractive index": {"bar": "missed, with an error in a change of 11%, against a bar of 3.5% and 22% for predicting no change", "least_change_taken_as_resolved": "13%"}, "mean bond length": {"bar": "missed, with an error in a change of 2.7% among films, against a bar of 2% and 22% for predicting no change", "least_change_taken_as_resolved": "4%"}, "mean coordination number": {"bar": "missed, with an error in a change of 13% (15% among films), against a bar of 10% and 69% for predicting no change", "least_change_taken_as_resolved": "17%"}}, "failed": {"Tauc gap, between like materials": "an error in a change of 29%, against a bar of 9% and 24% for predicting no change"}}, "atoms_in_the_cell": {"Ge": 11, "Sb": 50, "Te": 37}, "density_g_per_cm3": 6.091, "youngs_modulus_gpa": null, "mean_coordination": 2.959, "mean_bond_length_angstrom": 2.867, "formation_energy_ev_per_atom": 0.061, "refractive_index": 6.133, "bulk_modulus_gpa": null, "shear_modulus_gpa": null, "hse06_gap_between_levels_at_gamma_ev": 0.491, "failures": ["It gave no response to a field. As VASP had left it, its gap in r²SCAN is under 0.25 eV, which is too narrow for a finite field."], "structure_from_the_learned_potential": {"cubic_cell_side_angstrom": 14.588, "positions_angstrom": {"Ge": [[0.979, 8.739, 4.462], [4.769, 9.776, 7.809], [7.285, 2.653, 13.647], [10.77, 4.761, 12.124], [6.491, 0.718, 10.665], [0.188, 1.975, 3.088], [12.776, 10.494, 12.931], [9.673, 11.9, 0.529], [4.011, 12.295, 11.265], [7.254, 6.709, 5.714], [3.595, 2.481, 13.944]], "Sb": [[12.584, 14.567, 6.255], [10.187, 2.934, 8.424], [0.846, 11.241, 8.204], [2.053, 3.982, 8.423], [7.916, 13.019, 10.064], [5.922, 14.027, 1.142], [12.022, 13.104, 9.571], [12.757, 2.143, 9.504], [0.011, 12.621, 5.75], [3.43, 13.613, 8.856], [12.42, 0.742, 3.492], [5.481, 8.488, 11.653], [7.428, 6.679, 3.019], [9.871, 8.662, 10.803], [6.608, 12.887, 3.71], [12.498, 6.283, 13.611], [0.82, 1.801, 6.908], [13.55, 9.021, 7.912], [1.439, 6.125, 1.128], [10.158, 11.087, 12.618], [1.73, 8.519, 14.13], [2.439, 14.284, 5.761], [8.401, 1.442, 5.159], [13.148, 9.952, 5.203], [5.055, 4.591, 3.013], [13.944, 4.777, 9.02], [9.791, 4.979, 3.932], [11.455, 11.267, 2.565], [3.71, 11.402, 3.057], [10.235, 13.817, 11.751], [4.683, 4.068, 5.836], [9.209, 9.07, 3.314], [4.968, 8.663, 2.903], [12.996, 9.317, 0.959], [4.533, 8.335, 0.023], [4.308, 1.823, 1.997], [9.382, 13.781, 3.606], [2.985, 6.687, 3.511], [7.407, 5.817, 9.852], [13.808, 13.036, 2.477], [13.623, 5.269, 6.109], [1.173, 3.736, 4.844], [1.183, 0.439, 14.104], [2.649, 3.051, 11.107], [2.094, 0.092, 2.824], [1.636, 7.202, 11.385], [10.345, 12.657, 6.056], [9.17, 8.152, 6.993], [4.696, 11.307, 0.251], [10.666, 2.202, 1.135]], "Te": [[7.975, 2.856, 10.998], [3.236, 9.94, 10.087], [8.234, 2.804, 2.612], [10.57, 8.027, 0.245], [0.573, 4.743, 12.242], [1.069, 7.209, 6.949], [7.268, 8.832, 9.277], [11.273, 7.547, 4.996], [4.992, 0.393, 12.82], [4.748, 6.94, 6.475], [5.366, 4.477, 14.023], [13.28, 13.576, 14.339], [10.234, 5.936, 9.078], [5.61, 0.729, 5.024], [5.678, 12.334, 7.72], [14.511, 2.837, 0.65], [7.887, 6.869, 12.494], [8.574, 14.268, 14.58], [12.935, 8.171, 11.49], [1.247, 10.456, 2.092], [2.709, 10.499, 6.069], [6.448, 11.549, 12.189], [9.19, 0.038, 7.861], [12.013, 4.481, 2.21], [1.04, 0.737, 11.204], [2.349, 11.969, 13.329], [14.115, 11.945, 11.106], [11.294, 3.072, 5.815], [7.565, 10.593, 1.385], [7.429, 4.206, 6.647], [7.8, 10.225, 5.494], [10.788, 10.635, 8.765], [9.281, 4.363, 14.336], [4.176, 6.087, 10.633], [12.06, 2.436, 12.216], [13.963, 7.035, 2.831], [4.794, 1.5, 8.849]]}}, "structure_relaxed_by_dft": {"cubic_cell_side_angstrom": 14.682, "positions_angstrom": {"Ge": [[0.999, 8.933, 4.639], [4.847, 9.805, 7.966], [7.608, 2.392, 13.661], [10.888, 4.692, 12.197], [6.628, 0.622, 10.606], [0.121, 1.998, 3.209], [13.324, 10.607, 13.176], [9.945, 12.03, 0.641], [4.175, 12.339, 11.252], [7.095, 6.797, 5.698], [3.662, 2.376, 13.658]], "Sb": [[12.696, 14.551, 6.321], [10.197, 3.01, 8.479], [1.134, 11.313, 8.198], [2.058, 4.186, 8.474], [7.96, 12.905, 10.128], [6.127, 14.271, 0.992], [12.181, 13.074, 9.575], [12.844, 2.177, 9.496], [0.076, 12.727, 5.607], [3.309, 13.838, 8.713], [12.542, 0.666, 3.562], [5.485, 8.484, 12.04], [7.253, 6.862, 2.992], [10.099, 8.865, 10.987], [6.813, 12.777, 3.423], [12.583, 6.282, 13.771], [0.847, 1.932, 7.111], [13.912, 9.104, 8.167], [1.473, 6.217, 1.121], [10.637, 11.161, 12.864], [1.761, 8.485, 14.056], [2.424, 14.55, 5.995], [8.133, 1.481, 5.175], [13.308, 10.061, 5.534], [5.01, 4.704, 3.047], [14.012, 4.836, 9.133], [9.897, 5.084, 4.224], [11.499, 11.29, 2.846], [3.265, 12.405, 3.059], [10.336, 13.78, 11.738], [4.591, 4.023, 5.806], [9.196, 9.171, 3.331], [5.046, 8.721, 2.523], [12.961, 9.308, 1.234], [4.355, 7.445, 14.66], [4.306, 1.847, 1.953], [9.372, 14.023, 3.672], [3.108, 6.857, 3.522], [7.496, 5.988, 9.957], [13.831, 13.072, 2.347], [13.735, 5.357, 6.265], [1.189, 3.788, 4.95], [1.071, 0.381, 14.014], [2.527, 2.983, 11.065], [1.872, 0.139, 2.221], [1.641, 7.08, 11.448], [10.348, 12.786, 6.095], [9.008, 8.263, 6.998], [4.524, 11.855, 0.481], [10.777, 2.268, 1.381]], "Te": [[8.144, 2.718, 11.047], [3.2, 9.927, 10.166], [8.221, 2.942, 2.728], [10.636, 7.951, 0.471], [0.643, 4.638, 12.495], [1.123, 7.226, 7.05], [7.344, 8.87, 9.438], [11.312, 7.696, 5.048], [5.077, 0.288, 12.707], [4.582, 6.943, 6.506], [5.582, 4.127, 14.029], [13.233, 13.756, 14.301], [10.219, 6.001, 9.036], [5.304, 0.947, 4.719], [5.679, 12.416, 7.784], [14.327, 2.775, 0.757], [7.886, 6.932, 12.665], [8.86, 14.394, 14.525], [13.017, 8.185, 11.701], [1.409, 10.444, 2.291], [2.894, 10.516, 6.054], [6.508, 11.468, 12.423], [9.181, 14.674, 7.909], [12.069, 4.563, 2.47], [1.025, 0.649, 10.749], [2.379, 12.294, 13.375], [14.301, 11.935, 11.011], [11.24, 3.099, 5.82], [7.675, 10.834, 1.368], [7.315, 4.328, 6.683], [7.753, 10.385, 5.512], [10.921, 10.633, 8.799], [9.404, 4.258, 14.421], [4.224, 5.962, 11.017], [12.248, 2.366, 12.246], [14.126, 7.212, 2.957], [4.907, 1.516, 8.824]]}}, "structure_as_vasp_had_left_it": {"cubic_cell_side_angstrom": 14.691, "positions_angstrom": {"Ge": [[0.997, 8.918, 4.652], [4.83, 9.832, 7.973], [7.621, 2.402, 13.67], [10.927, 4.665, 12.193], [6.618, 0.637, 10.618], [0.144, 2.0, 3.223], [13.184, 10.526, 13.141], [9.96, 12.05, 0.617], [4.159, 12.372, 11.275], [7.104, 6.803, 5.694], [3.663, 2.406, 13.696]], "Sb": [[12.704, 14.574, 6.348], [10.215, 2.991, 8.478], [1.087, 11.338, 8.237], [2.064, 4.194, 8.482], [7.947, 12.927, 10.124], [6.142, 14.299, 0.995], [12.21, 13.071, 9.591], [12.871, 2.152, 9.497], [0.078, 12.743, 5.636], [3.301, 13.849, 8.731], [12.561, 0.674, 3.576], [5.477, 8.504, 12.029], [7.275, 6.869, 2.984], [10.018, 8.801, 10.946], [6.825, 12.805, 3.437], [12.615, 6.256, 13.79], [0.85, 1.935, 7.118], [13.863, 9.124, 8.163], [1.486, 6.209, 1.136], [10.518, 11.133, 12.83], [1.751, 8.492, 14.081], [2.442, 14.562, 6.001], [8.162, 1.492, 5.177], [13.311, 10.076, 5.51], [5.043, 4.698, 3.045], [14.019, 4.835, 9.141], [9.899, 5.088, 4.205], [11.527, 11.297, 2.813], [3.293, 12.404, 3.08], [10.338, 13.791, 11.743], [4.596, 4.008, 5.808], [9.216, 9.183, 3.314], [5.056, 8.734, 2.524], [13.009, 9.319, 1.194], [4.358, 7.454, 14.666], [4.303, 1.852, 1.933], [9.398, 14.041, 3.662], [3.134, 6.856, 3.548], [7.472, 5.952, 9.946], [13.861, 13.086, 2.36], [13.749, 5.368, 6.268], [1.209, 3.8, 4.961], [1.087, 0.371, 14.023], [2.534, 2.982, 11.072], [1.889, 0.131, 2.225], [1.618, 7.095, 11.463], [10.356, 12.793, 6.099], [9.028, 8.273, 6.989], [4.544, 11.869, 0.489], [10.797, 2.257, 1.374]], "Te": [[8.16, 2.725, 11.047], [3.198, 9.942, 10.192], [8.232, 2.944, 2.712], [10.666, 7.957, 0.465], [0.636, 4.64, 12.51], [1.112, 7.241, 7.089], [7.33, 8.864, 9.422], [11.319, 7.701, 5.038], [5.076, 0.307, 12.733], [4.585, 6.95, 6.505], [5.603, 4.155, 14.039], [13.25, 13.783, 14.335], [10.208, 6.009, 9.037], [5.327, 0.965, 4.737], [5.686, 12.442, 7.785], [14.364, 2.797, 0.777], [7.91, 6.943, 12.652], [8.889, 14.424, 14.513], [13.008, 8.143, 11.684], [1.419, 10.449, 2.31], [2.866, 10.544, 6.096], [6.51, 11.487, 12.421], [9.178, 0.008, 7.907], [12.092, 4.56, 2.47], [1.029, 0.637, 10.759], [2.368, 12.297, 13.409], [14.289, 11.907, 11.083], [11.254, 3.1, 5.814], [7.683, 10.865, 1.372], [7.324, 4.333, 6.7], [7.764, 10.398, 5.502], [10.92, 10.648, 8.793], [9.431, 4.262, 14.421], [4.217, 5.969, 11.023], [12.275, 2.325, 12.257], [14.151, 7.189, 2.978], [4.892, 1.535, 8.84]]}}, "notes_on_the_results": {"why_null": "Values of youngs_modulus_gpa, bulk_modulus_gpa and shear_modulus_gpa that aren't known to be sound are left out."}, "run_times": ["melt and quench on a learned NEP in LAMMPS, and an anneal on PET-MAD-S 1.6, 6 runs (98 to 102 atoms): 684 to 1,430 s each on 4 vCPUs (AMD EPYC, Intel Xeon).", "r²SCAN+rVV10 relaxation in our DFT code, 6 runs (98 to 102 atoms): 58 to 581 s each on 8 vCPUs (AMD EPYC, Intel Xeon).", "r²SCAN optical spectrum and HSE06 levels in our DFT code, 6 runs (98 to 102 atoms): 117 to 265 s each on 16 vCPUs (AMD EPYC, Intel Xeon)."]}